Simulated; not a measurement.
{"formula": "Fe2Ir", "space_group": "C2/m", "property": "plasma frequency and Fermi velocity", "method": {"name": "r²SCAN", "program": "The DFT code and BoltzTraP2 26.3.1", "known_error": "In our tests on 28 metals, its plasma frequencies missed the measured ones by 13% in the median and were mostly too high, most of all in the magnets Fe and FeSn, at 1.7 and 2.6 times the measured."}, "notes": ["BoltzTraP2 interpolated the bands from 774 irreducible k-points. The sums over the Fermi surface are at 300 K, without spin–orbit coupling. The plasma frequency is Drude's, unscreened. All electrons are taken to have one mean free path λ, which isn't calculated. Correlations that make electrons heavier are left out.", "These are the figures of the magnetic order that is given, and can change much with that order.", "The remaining notes are on the crystal's structure and ground state.", "r²SCAN puts the magnetic metals Cr, Fe and Co too low in energy beside many of their compounds, so one that has been made can seem unstable, most of all where that element is among its competing phases.", "The magnetic orders were compared without spin–orbit coupling, which is strong on Ir, and can change which is lowest.", "r²SCAN can give a metal moments that are too large, or that the real one lacks, and can choose the wrong order."], "structure": {"cell": {"a": 9.436, "b": 2.914, "c": 5.962, "beta": 107.79}, "sites": [["Fe", "2a", 0, 0, 0], ["Fe", "2c", 0, 0, 0.5], ["Fe", "4i", 0.3359, 0, 0.164], ["Ir", "4i", 0.3383, 0, 0.679]], "relaxed_in": "r²SCAN", "starting_structure": "a calculated one from the Alexandria database"}, "values": {"plasma_frequency_eV": 5.19, "rms_fermi_velocity_1e5_m_per_s": 5.2, "resistivity_times_mean_free_path_1e-16_ohm_m2": 11.1, "lowest_plasma_frequency_eV": 4.62, "highest_plasma_frequency_eV": 5.5, "resistivity_times_mean_free_path_along_best_axis_1e-16_ohm_m2": 10.3, "resistivity_times_mean_free_path_along_worst_axis_1e-16_ohm_m2": 13.0, "spin_polarisation_of_current_percent": 58}, "ground_state": {"method": "r²SCAN", "program": "dft", "energy_above_hull_meV_per_atom": 62, "magnetic_order": "ferromagnetic"}, "notes_on_the_results": {"notes": ["The plasma frequency is 5.50 eV at 25° from the normal to the ab plane, 5.40 along b and 4.62 along [10−1], with a root mean square of 5.19.", "The resistivity times λ is 10.3 × 10⁻¹⁶ Ω m² along b, 10.5 at 19° from the normal to the ab plane and 13.0 at 19° from a, with a harmonic mean of 11.1.", "The mean plasma frequency is 4.60 eV for the majority spin and 2.39 eV for the minority spin, which add in squares. In these sums the two spins have 0.17 and 0.32 states per eV and atom, with root-mean-square velocities of 7.78 and 2.97 × 10⁵ m/s. With one relaxation time, the current's spin polarisation is 58%, in favour of the majority spin.", "The remaining notes are on the crystal's structure and ground state.", "The crystal's relaxation began in space group Cm with 6 atoms in the primitive cell, and ended within 0.03 Å of the higher symmetry of space group C2/m.", "Another structure of this formula, one from Alexandria in space group Cmcm, lies 43 meV per atom below the crystal."]}, "run_times": {"this_property": ["r²SCAN single point with band energies, 4 runs (6 atoms, 1,152 k-points, spin-polarised): from 12 s (bands at 387 k-points) to 36 s (bands at 262 k-points) on 16 vCPUs, summing to 86 s.", "BoltzTraP2, band interpolation and Boltzmann transport, 2 runs (6 atoms, 13 bands): 24 s (262 irreducible k-points) and 26 s (774 irreducible k-points) on 4 vCPUs (Intel Xeon).", "Together these used 26 vCPU-minutes."]}}